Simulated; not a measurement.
{"formula": "CsK4AgP2", "space_group": "P6_3/mmc", "property": "refractive index and optical absorption", "method": {"name": "r²SCAN+rVV10 by independent particles, moved to HSE06's gap, without excitons, local fields, phonons or spin–orbit coupling", "program": "dft", "known_error": "In our tests on 54 crystals with direct gaps over 1.2 eV, it missed the refractive index measured below the gap by 3% on average, while Abbe numbers were about a quarter too high, and absorption near the edge was often only half the measured."}, "notes": ["The onsets share the error of HSE06's gap. In our tests on 80 compounds of Cu or Ag, HSE06 missed the measured gap by 0.35 eV on average, and was usually too narrow."], "caution": "Some of these results are doubtful; see the notes after them.", "values": {"refractive_index_at_long_wavelengths": 2.39, "electronic_permittivity": 5.71, "refractive_index_at_589_nm": 3.05, "refractive_index_at_589_nm_by_polarisation": {"across c": 2.73, "along c": 3.6}, "birefringence_at_long_wavelengths": 0.381, "birefringence_at_589_nm": 0.875, "abbe_number": null, "onset_of_direct_absorption_at_1_per_μm_eV": 1.84, "onset_above_band_gap_eV": 0.6, "onset_of_direct_absorption_at_10_per_μm_eV": 2.23, "direct_absorption_at_589_nm_per_μm": 6.0, "efficiency_of_an_ideal_solar_cell_0.5_μm_thick_by_direct_absorption_percent": 18.5}, "structure": {"cell": {"a": 5.743, "c": 18.777}, "sites": [["Cs", "2c", "1/3", "2/3", 0.25], ["K", "4e", 0, 0, 0.1375], ["K", "4f", "1/3", "2/3", 0.0487], ["Ag", "2d", "1/3", "2/3", 0.75], ["P", "4f", "1/3", "2/3", 0.6206]], "relaxed_in": "r²SCAN+rVV10", "starting_structure": "a calculated one, made by putting other elements into a structure from the Materials Project or the Crystallography Open Database and relaxing it with the learned potential PET-OMat"}, "ground_state": {"method": "r²SCAN+rVV10", "program": "dft", "energy_above_hull_meV_per_atom": 8, "magnetic_order": "none"}, "notes_on_the_results": {"notes": ["Every transition is moved up by 0.36 eV, which makes the least direct gap 1.29 eV, as in HSE06. The band gap in HSE06 is 1.25 eV, and without phonons nothing is absorbed between the two.", "The transition across r²SCAN+rVV10's least direct gap, at Γ, is forbidden or nearly so: its Kane energy 2|p|²/m is under 0.01 eV. The first transition at that point whose mean Kane energy is 1 eV or more lies 0.54 eV higher.", "Direct absorption that is under 1 per μm, but can still matter in a thick piece, begins at the least direct gap of 1.29 eV.", "The polarisations' onsets lie close together: their spread, from where one reaches 1 per μm to where all do, is 0.05 eV.", "Up to 8 eV, the mean ε₂, smoothed by 0.1 eV, has peaks of 9.0 at 2.7 eV, 10 at 4.1 eV and 2.5 at 7.4 eV.", "Light of 589 nm lies above the direct gap, so the index there is the real part of a complex one, which we haven't tested and which can change fast with the wavelength. The mean index rises by 0.3206 from 656 to 486 nm, for an Abbe number of 6.4, which doesn't count, since the crystal absorbs at or near those wavelengths.", "Sunlight (AM1.5G) offers 37.8 mA/cm² above the band gap of 1.25 eV, of which a film 500 nm thick on a mirror, with no reflection at its front, absorbs 21.5. With only the radiative loss of a perfect absorber with that gap, a film's efficiency would be 18.5%.", "The remaining notes are on the crystal's structure and ground state.", "At its size, the gap in r²SCAN+rVV10 is typically 20 to 40% too narrow, by our tests, and can be under half the real one."]}, "run_times": {"this_property": ["HSE06 single point with band energies (16 atoms, 50 k-points, bands at 4 k-points): 32 s on 32 vCPUs (Intel Xeon).", "r²SCAN+rVV10 single point with independent-particle optics (16 atoms, 72 k-points, 166 bands, k·p interpolation between the k-points): 2.4 min on 4 vCPUs (Intel Xeon).", "r²SCAN+rVV10 single point with independent-particle optics (16 atoms, 72 k-points, 1 k-point for the optics, 27 empty bands): 55 s on 4 vCPUs (Intel Xeon).", "Together these used 30 vCPU-minutes."]}}